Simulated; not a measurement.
{"formula": "BaSrNi2O6", "space_group": "P-6m2", "property": "refractive index and optical absorption", "method": {"name": "r²SCAN+U by independent particles, moved to HSE06's gap, without excitons, local fields, phonons or spin–orbit coupling", "program": "dft"}, "notes": ["The onsets share the error of HSE06's gap. In our tests on eight compounds of Cr, Fe, Co or Ni without moments, HSE06's gap was always wider than the measured one, by 0.5 to 2.3 eV, about as much as it lay above plain r²SCAN's.", "The remaining notes are on the crystal's structure and ground state.", "In a compound of low-spin Fe, Co or Ni without moments, the gap in r²SCAN+U can be too wide as well as too narrow."], "caution": "Some of these results are doubtful; see the notes after them.", "values": {"refractive_index_at_long_wavelengths": 2.37, "electronic_permittivity": 5.6, "refractive_index_at_589_nm": 2.54, "refractive_index_at_589_nm_by_polarisation": {"across c": 2.43, "along c": 2.75}, "birefringence_at_long_wavelengths": 0.262, "birefringence_at_589_nm": 0.32, "abbe_number": 9.6, "onset_of_direct_absorption_at_1_per_μm_eV": 3.29, "onset_above_band_gap_eV": 0.19, "onset_of_direct_absorption_at_10_per_μm_eV": 3.61, "direct_absorption_at_589_nm_per_μm": 0, "efficiency_of_an_ideal_solar_cell_0.5_μm_thick_by_direct_absorption_percent": 2.2}, "structure": {"cell": {"a": 5.527, "c": 4.759}, "sites": [["Ba", "1a", 0, 0, 0], ["Sr", "1d", "1/3", "2/3", 0.5], ["Ni", "2i", "2/3", "1/3", 0.2498], ["O", "3j", 0.5162, 0.4838, 0], ["O", "3k", 0.8164, 0.1836, 0.5]], "relaxed_in": "r²SCAN+U (U = 2.4 eV on Ni)", "starting_structure": "a calculated one, made by putting other elements into a structure from the Materials Project or the Crystallography Open Database and relaxing it with the learned potential PET-OMat"}, "ground_state": {"method": "r²SCAN+U", "program": "dft", "energy_above_hull_meV_per_atom": 21, "magnetic_order": "none"}, "notes_on_the_results": {"notes": ["The shift to HSE06's gap, of 1.22 eV, is probably set by d or f levels. It would then be false for the other transitions, and this spectrum far from the real one.", "Every transition is moved up by 1.22 eV, which makes the least direct gap 3.21 eV, as in HSE06. The band gap in HSE06 is 3.10 eV, and without phonons nothing is absorbed between the two.", "The transition across r²SCAN+U's least direct gap, at Γ, is forbidden or nearly so: its Kane energy 2|p|²/m is under 0.01 eV. The first transition at that point whose mean Kane energy is 1 eV or more lies 2.30 eV higher.", "Some polarisation reaches 1 per μm at 3.23 eV, and at 3.43 eV all of them do, a spread of 0.20 eV. By axis, it is first reached at 3.43 eV across c and 3.23 eV along c.", "Up to 10 eV, the mean ε₂, smoothed by 0.1 eV, has peaks of 16 at 4.0 eV, 9.5 at 5.1 eV, 2.2 at 7.7 eV and 2.0 at 8.6 eV.", "Sunlight (AM1.5G) offers 1.3 mA/cm² above the band gap of 3.10 eV, of which a film 500 nm thick on a mirror, with no reflection at its front, absorbs 0.9 by direct transitions. With only the radiative loss of a perfect absorber with that gap, a film's efficiency would be 2.2%.", "If this gap lies between the filled and the empty d levels of Ni, HSE06 may overstate it, since in pyrite it sets such levels over 1 eV farther apart than GW does (Zhang and Jiang, 2021, Front. Chem. 9, 747972). The onsets would then be too high, and the index too low."], "on_the_method": {"known_error": "In our test on pyrite, in which so large a shift was set by d levels, this method put the edge of absorption over 1 eV too high."}}, "run_times": {"this_property": ["HSE06 single point with band energies (10 atoms, 80 k-points, bands at 7 k-points): 20 s on 16 vCPUs (AMD EPYC).", "r²SCAN+U single point with independent-particle optics (10 atoms, 392 k-points, 95 bands, k·p interpolation between the k-points): 60 s on 4 vCPUs (AMD EPYC).", "r²SCAN+U single point with independent-particle optics (10 atoms, 392 k-points, 1 k-point for the optics, 35 empty bands): 26 s on 4 vCPUs (AMD EPYC).", "Together these used 11 vCPU-minutes."]}}